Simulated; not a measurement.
{"series": "Core levels of the products of the adsorption of H2O2 on H-ended Si", "what_changes": "the face", "about": "These values are gathered from the members' own records, and the series may have further members that aren't given here. A pair of members is compared in the methods that have both. The methods disagree on it if two put it in opposite orders, each by more than any stated margin, and it's otherwise too close to tell if one is within that margin. Signs are counted likewise. A percentage is null where the mean size is within the margin. Agreement between methods doesn't show that they're right.", "quantities": [{"quantity": "O 1s binding energy from the clean face's vacuum level, in eV", "methods_and_checks": ["Plane-wave PAW DFT in VASP 6.6.1, as the difference of total energies with and without a core hole, corrected on a surface for the hole's periodic images. Each functional takes the same structure, which r²SCAN+rVV10 in our DFT code relaxed, mostly from a learned potential's proposal. Each element's binding energies are tied to one measured line, so the functionals' agreement on their size shows little, and it's their changes between members that test them. The runs have a frozen core, and on our test molecules r²SCAN's 2p shifts of Al, Si, P and S were on average 6 to 7% larger than all-electron PySCF's, by up to 0.6 eV, and some metals' were off by as large a share or more. A small shift whose initial- and final-state parts nearly cancel can be off by a larger one. A member with unlike atoms of an element gives the sort that its note names. Unless the quantity names an element, that atom can be of another element from one member to the next, as the one that binds comes first. Outside metals each face has its own zero, its vacuum level, so a change of binding energy between faces includes that of their potentials, and spectra wouldn't show it as it stands. Members can differ in their site and coverage, and their own records have the known errors."], "members": [{"member": "Si(100)-(2×1), with one H on each dimer atom", "note": "1s of O, bonded to 2 Si of the surface", "r²SCAN": 536.19, "HSE06": 536.1, "PBEsol": 536.23}, {"member": "Si(110), with one H on each top Si atom", "note": "1s of O in OH, bonded to H, and to Si of the surface", "r²SCAN": 536.42, "HSE06": 536.34, "PBEsol": 536.38}, {"member": "Si(111), with one H on each top Si atom", "note": "1s of O in OH, bonded to H, and to Si of the surface", "r²SCAN": 536.64, "HSE06": 536.57, "PBEsol": 536.66}], "agreement": {"margin": 0.1, "all methods": {"on_each_member's_sign": {"agree": 3, "disagree": 0}, "on_each_pair's_order": {"agree": 3, "disagree": 0}}, "HSE06 against r²SCAN": {"on_each_member's_sign": {"agree": 3, "disagree": 0}, "on_each_pair's_order": {"agree": 3, "disagree": 0}, "mean_difference": -0.08, "mean_absolute_difference_as_percent_of_the_mean_size": 0.0, "mean_absolute_difference_in_changes_between_members_as_percent_of_their_mean_size": 4.4}, "PBEsol against r²SCAN": {"on_each_member's_sign": {"agree": 3, "disagree": 0}, "on_each_pair's_order": {"agree": 3, "disagree": 0}, "mean_difference": 0.00667, "mean_absolute_difference_as_percent_of_the_mean_size": 0.0, "mean_absolute_difference_in_changes_between_members_as_percent_of_their_mean_size": 17.8}}}, {"quantity": "shift from free H2O2's O bonded to H and O, in eV", "methods_and_checks": ["Plane-wave PAW DFT in VASP 6.6.1, as the difference of total energies with and without a core hole, corrected on a surface for the hole's periodic images. Each functional takes the same structure, which r²SCAN+rVV10 in our DFT code relaxed, mostly from a learned potential's proposal. Each element's binding energies are tied to one measured line, so the functionals' agreement on their size shows little, and it's their changes between members that test them. The runs have a frozen core, and on our test molecules r²SCAN's 2p shifts of Al, Si, P and S were on average 6 to 7% larger than all-electron PySCF's, by up to 0.6 eV, and some metals' were off by as large a share or more. A small shift whose initial- and final-state parts nearly cancel can be off by a larger one. A member with unlike atoms of an element gives the sort that its note names. Unless the quantity names an element, that atom can be of another element from one member to the next, as the one that binds comes first. Outside metals each face has its own zero, its vacuum level, so a change of binding energy between faces includes that of their potentials, and spectra wouldn't show it as it stands. Members can differ in their site and coverage, and their own records have the known errors."], "members": [{"member": "Si(100)-(2×1), with one H on each dimer atom", "note": "1s of O, bonded to 2 Si of the surface; counted from free H2O2's O bonded to H and O", "r²SCAN": -4.69, "HSE06": -4.79, "PBEsol": -4.74}, {"member": "Si(110), with one H on each top Si atom", "note": "1s of O in OH, bonded to H, and to Si of the surface; counted from free H2O2's O bonded to H and O", "r²SCAN": -4.46, "HSE06": -4.56, "PBEsol": -4.59}, {"member": "Si(111), with one H on each top Si atom", "note": "1s of O in OH, bonded to H, and to Si of the surface; counted from free H2O2's O bonded to H and O", "r²SCAN": -4.24, "HSE06": -4.33, "PBEsol": -4.31}], "agreement": {"margin": 0.1, "all methods": {"on_each_member's_sign": {"agree": 3, "disagree": 0}, "on_each_pair's_order": {"agree": 3, "disagree": 0}}, "HSE06 against r²SCAN": {"on_each_member's_sign": {"agree": 3, "disagree": 0}, "on_each_pair's_order": {"agree": 3, "disagree": 0}, "mean_difference": -0.0967, "mean_absolute_difference_as_percent_of_the_mean_size": 2.2, "mean_absolute_difference_in_changes_between_members_as_percent_of_their_mean_size": 2.2}, "PBEsol against r²SCAN": {"on_each_member's_sign": {"agree": 3, "disagree": 0}, "on_each_pair's_order": {"agree": 3, "disagree": 0}, "mean_difference": -0.0833, "mean_absolute_difference_as_percent_of_the_mean_size": 1.9, "mean_absolute_difference_in_changes_between_members_as_percent_of_their_mean_size": 17.8}}}, {"quantity": "shift from the substrate's own line, of a surface atom that the species has changed, in eV", "methods_and_checks": ["Plane-wave PAW DFT in VASP 6.6.1, as the difference of total energies with and without a core hole, corrected on a surface for the hole's periodic images. Each functional takes the same structure, which r²SCAN+rVV10 in our DFT code relaxed, mostly from a learned potential's proposal. Each element's binding energies are tied to one measured line, so the functionals' agreement on their size shows little, and it's their changes between members that test them. The runs have a frozen core, and on our test molecules r²SCAN's 2p shifts of Al, Si, P and S were on average 6 to 7% larger than all-electron PySCF's, by up to 0.6 eV, and some metals' were off by as large a share or more. A small shift whose initial- and final-state parts nearly cancel can be off by a larger one. A member with unlike atoms of an element gives the sort that its note names. Unless the quantity names an element, that atom can be of another element from one member to the next, as the one that binds comes first. Outside metals each face has its own zero, its vacuum level, so a change of binding energy between faces includes that of their potentials, and spectra wouldn't show it as it stands. Members can differ in their site and coverage, and their own records have the known errors."], "members": [{"member": "Si(100)-(2×1), with one H on each dimer atom", "note": "2p3/2 of surface Si bonded to H and 2 Si, and to O of the species", "r²SCAN": 1.25, "HSE06": 1.22, "PBEsol": 1.1}, {"member": "Si(110), with one H on each top Si atom", "note": "2p3/2 of surface Si bonded to 3 Si, and to O of the species", "r²SCAN": 0.77, "HSE06": 0.75, "PBEsol": 0.67}, {"member": "Si(111), with one H on each top Si atom", "note": "2p3/2 of surface Si bonded to 2 Si, and to 2 O of the species", "r²SCAN": 1.54, "HSE06": 1.53, "PBEsol": 1.37}], "agreement": {"margin": 0.1, "all methods": {"on_each_member's_sign": {"agree": 3, "disagree": 0}, "on_each_pair's_order": {"agree": 3, "disagree": 0}}, "HSE06 against r²SCAN": {"on_each_member's_sign": {"agree": 3, "disagree": 0}, "on_each_pair's_order": {"agree": 3, "disagree": 0}, "mean_difference": -0.02, "mean_absolute_difference_as_percent_of_the_mean_size": 1.7, "mean_absolute_difference_in_changes_between_members_as_percent_of_their_mean_size": 2.6}, "PBEsol against r²SCAN": {"on_each_member's_sign": {"agree": 3, "disagree": 0}, "on_each_pair's_order": {"agree": 3, "disagree": 0}, "mean_difference": -0.14, "mean_absolute_difference_as_percent_of_the_mean_size": 11.8, "mean_absolute_difference_in_changes_between_members_as_percent_of_their_mean_size": 9.1}}}]}